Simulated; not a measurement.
{"formula": "C11H16N2O3", "space_group": "P-1", "property": "orbital make-up of the electronic states", "method": {"name": "r²SCAN+rVV10, with Löwdin's projections of the states", "program": "our DFT code", "known_error": "In our tests on 61 crystals, our DFT code and VASP agreed within 0.05 eV on a centre and 1 point on a share nine times in ten, but another choice of orbitals often changes a share by 10 to 60% of itself, and typically moves a centre by 0.1 eV, or by 0.3 for an early metal's d and 0.7 for a metal's p."}, "notes": ["Our DFT code projects the states on free atoms' orbitals, made orthogonal by Löwdin's method, and our own script averages over energy, so counts and shares are approximate.", "A shell's centre is the mean energy of the middle 80% of its filled states, over all its element's atoms, and its marks are the means around their 10% and 90% points. Its count includes its share of the bonds, so a formally empty shell has one too.", "Energies are from the valence-band top, and states are counted down to −12 eV. A shell may have gaps between its marks, so its centre is a mean and needn't be a level. Weight in a distant band can pull a mark far out, and the centre too.", "The shares of the highest filled and the lowest empty state are means over any states that are degenerate with them. Those within 0.3 eV can differ, since a flatter band nearby can outweigh that state.", "The rest of the states lies in shells that aren't named, such as most elements' outer s, or in no orbital, as between the atoms.", "The remaining notes are on the crystal's structure and ground state.", "In a crystal of molecules, the gap in r²SCAN+rVV10 was typically 35 to 45% narrower than by G₀W₀ in our tests."], "caution": "Some of these results are doubtful; see the notes after them.", "values": {"filled_shells": {"C 2p": {"electrons_per_atom": 2.7, "centre_eV": -4.53, "lower_mark_eV": -8.9, "upper_mark_eV": -1.4}, "H 1s": {"electrons_per_atom": 0.7, "centre_eV": -4.79, "lower_mark_eV": -9.8, "upper_mark_eV": -2.1}, "O 2p": {"electrons_per_atom": 4.6, "centre_eV": -3.2, "lower_mark_eV": -6.5, "upper_mark_eV": -0.6}, "N 2p": {"electrons_per_atom": 3.5, "centre_eV": -5.78, "lower_mark_eV": -11.0, "upper_mark_eV": -1.1}}, "shares_within_0.3_eV_of_the_valence_band_top_percent": {"C 2p": 66, "O 2p": 27, "H 1s": 3, "N 2p": 2, "the rest": 2}, "shares_within_0.3_eV_of_the_conduction_band_bottom_percent": {"C 2p": 60, "O 2p": 33, "H 1s": 1, "the rest": 5}, "shares_of_the_highest_filled_state_percent": {"C 2p": 94, "H 1s": 3, "O 2p": 1, "the rest": 1}, "shares_of_the_lowest_empty_state_percent": {"C 2p": 59, "O 2p": 34, "H 1s": 1, "the rest": 5}}, "structure": {"cell": {"a": 6.282, "b": 7.769, "c": 11.756, "alpha": 77.42, "beta": 82.14, "gamma": 75.8}, "sites": [["C", "2i", 0.0228, 0.2984, 0.2707], ["C", "2i", 0.1141, 0.0025, 0.1254], ["C", "2i", 0.1355, 0.9759, 0.2561], ["C", "2i", 0.1595, 0.4035, 0.8294], ["C", "2i", 0.2176, 0.1369, 0.2836], ["C", "2i", 0.2211, 0.4626, 0.1064], ["C", "2i", 0.2336, 0.3523, 0.5186], ["C", "2i", 0.2793, 0.0998, 0.4111], ["C", "2i", 0.2782, 0.7909, 0.3016], ["C", "2i", 0.3443, 0.2574, 0.4393], ["C", "2i", 0.421, 0.1635, 0.203], ["H", "2i", 0.0297, 0.0143, 0.6981], ["H", "2i", 0.0116, 0.1345, 0.0914], ["H", "2i", 0.0361, 0.9012, 0.1086], ["H", "2i", 0.0845, 0.3196, 0.5676], ["H", "2i", 0.1432, 0.3169, 0.9145], ["H", "2i", 0.1393, 0.0654, 0.47], ["H", "2i", 0.1741, 0.3252, 0.7611], ["H", "2i", 0.215, 0.6868, 0.2762], ["H", "2i", 0.2758, -0.0129, 0.0752], ["H", "2i", 0.3045, 0.4598, 0.8202], ["H", "2i", 0.286, 0.4652, 0.5375], ["H", "2i", 0.2768, 0.7606, 0.3967], ["H", "2i", 0.417, 0.982, 0.4197], ["H", "2i", 0.4486, 0.7806, 0.2646], ["H", "2i", 0.4936, 0.2927, 0.3915], ["H", "2i", 0.4609, 0.6593, 0.935], ["O", "2i", 0.1444, 0.7015, 0.6639], ["O", "2i", 0.2266, 0.5976, 0.0301], ["O", "2i", 0.4044, 0.9468, 0.7921], ["N", "2i", 0.0352, 0.447, 0.1817], ["N", "2i", 0.4013, 0.3211, 0.1201]], "relaxed_in": "r²SCAN+rVV10", "starting_structure": "a measured one from the Crystallography Open Database"}, "ground_state": {"method": "r²SCAN+rVV10", "program": "our DFT code", "energy_above_hull_meV_per_atom": 146, "magnetic_order": "none"}, "notes_on_the_results": {"notes": ["What a shell has below the lowest energy that is counted, as in the 2s bands of N, O and F, is left out, so its count can be short. That limit may run through a band here, so the marks and centres of N 2p may depend on it.", "The remaining notes are on the crystal's structure and ground state.", "Its volume ends 6% smaller than in the measured structure from which it began. The calculation leaves out thermal and zero-point expansion."]}, "run_times": {"this_property": ["Our DFT code, r²SCAN+rVV10 single point with density of states (64 atoms, 48 k-points, 360-point k-mesh for the density of states): 1.9 min on 16 vCPUs (AMD EPYC)."]}}